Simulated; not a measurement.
{"formula": "CdBeTe2", "space_group": "Pna2_1", "property": "band gap under pressure", "method": {"name": "r²SCAN+rVV10, from cells of slightly less and more volume with the shape and atoms relaxed, at 0 K", "program": "dft", "known_error": "In our tests of r²SCAN on nine mostly stiff crystals without moments, the gap's dE/d ln V was on average 1.0 eV from the measured one and its dE/dP 7 meV per GPa, though a soft crystal's error per GPa can be many times that."}, "notes": ["The slopes leave out spin–orbit coupling, which can change them.", "The remaining notes are on the crystal's structure and ground state.", "The gap in r²SCAN+rVV10 is typically 20 to 30% too narrow, by our tests.", "With spin–orbit coupling a gap in r²SCAN+rVV10 is usually too narrow, so it needn't be nearer the real one than the gap without."], "caution": "Some of these results are doubtful; see the notes after them.", "structure": {"cell": {"a": 7.326, "b": 8.611, "c": 7.044}, "sites": [["Cd", "4a", 0.0871, 0.1232, 0], ["Be", "4a", 0.0735, 0.6261, 0.0023], ["Te", "4a", 0.0592, 0.6021, 0.6542], ["Te", "4a", 0.1062, 0.1479, 0.602]], "relaxed_in": "r²SCAN+rVV10", "starting_structure": "a calculated one from the Alexandria database"}, "values": {"gap_slope_with_pressure_meV_per_GPa": null, "gap_slope_with_log_volume_eV": null, "least_direct_gap_slope_with_log_volume_eV": null, "hydrostatic_bulk_modulus_GPa": 50.7}, "ground_state": {"method": "r²SCAN+rVV10", "program": "dft", "energy_above_hull_meV_per_atom": 18, "band_gap_eV": 2.3, "band_gap_with_spin_orbit_eV": 2.02, "magnetic_order": "none"}, "notes_on_the_results": {"notes": ["With 2% less and more volume (steps of 0.02 in ln V), and the shape and atoms relaxed, the pressure changes by +1.06 and −0.97 GPa, which is a bulk modulus of 50.7 GPa. Each 1% of volume changes a by 0.37%, b by 0.32% and c by 0.31%.", "The r²SCAN+rVV10 gap changes by −27 meV when squeezed and by −18 meV when stretched. Those make no single slope. The squeezed side alone gives a dE/d ln V of 1.36 eV and the stretched side −0.90, and neither counts as a result.", "The least direct gap changes by −27 meV when squeezed and by −18 meV when stretched. Those make no single slope. The squeezed side alone gives a dE/d ln V of 1.36 eV and the stretched side −0.90, and neither counts as a result."]}, "run_times": {"this_property": ["r²SCAN+rVV10 relaxation in a fixed cell, 6 runs (16 atoms, 96 k-points): from 21 s (1 step) to 48 s (3 steps) on 16 vCPUs (AMD EPYC), summing to 3.4 min.", "r²SCAN+rVV10 single point with band energies, 3 runs (16 atoms, 24 k-points, bands at 30 k-points): 14 to 23 s each on 16 vCPUs (AMD EPYC), summing to 52 s.", "Together these used 69 vCPU-minutes."]}}